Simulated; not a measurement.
{"formula": "TiSe2", "space_group": "P-3m1", "property": "electron–phonon coupling and superconductivity", "method": {"name": "An attempt at harmonic phonons and their coupling to the electrons by linear response in r²SCAN, without spin–orbit coupling", "program": "dft", "known_error": "In our tests, several metals that have been made had an imaginary phonon in PBEsol, and of the 48 that didn't, three had one in r²SCAN."}, "notes": ["The second relaxation and the linear response have no dispersion forces."], "caution": "The crystal's structure or ground state is in some doubt; see the notes after the results.", "structure": {"cell": {"a": 3.543, "c": 6.083}, "sites": [["Ti", "1a", 0, 0, 0], ["Se", "2d", "1/3", "2/3", 0.2501]], "relaxed_in": "r²SCAN+rVV10", "starting_structure": "a measured one from the Crystallography Open Database"}, "values": {"electron_phonon_coupling_lambda": null, "superconducting_temperature_K": null}, "ground_state": {"method": "r²SCAN+rVV10", "program": "dft", "energy_above_hull_meV_per_atom": 0, "magnetic_order": "none"}, "notes_on_the_results": {"notes": ["No value is given. In r²SCAN it has an imaginary harmonic phonon, of 4.3i meV at q = (0.5, 0, 0) in the reciprocal axes of the cell that is given. The crystal may distort, or be held by its atoms' own motion, or the functional may be wrong. A mode this small can also come from too few k-points. In that phonon, Ti has 86% of the atoms' mean square displacement and Se 14%. That displacement is 100% in the plane of a and b. Of the mean square motion between Ti and its nearest neighbours (Se), 42% is along the bonds and the rest across them. The run stops at the first phonon past about 2.5i meV, so any that it hadn't reached may be more strongly imaginary. For the linear response, the crystal was first relaxed again in r²SCAN, where its volume is 5.0% larger and its cell's proportions change by 3%.", "The remaining notes are on the crystal's structure and ground state.", "Only estimates put some other structures of this formula higher, so one may still be lower. They rest on stored DFT results in the DFT code's r²SCAN, shifted by a fit to the scale of the DFT code's r²SCAN+rVV10. Only the shift depends on structures that a learned potential relaxed."]}, "run_times": {"this_property": ["r²SCAN single point (3 atoms, 196 k-points): 4 s on 4 vCPUs (AMD EPYC).", "r²SCAN relaxation (3 atoms, 648 k-points, 6 steps): 11 s on 4 vCPUs (AMD EPYC).", "r²SCAN relaxation (3 atoms, 3,600 k-points, 4 steps): 9 s on 16 vCPUs (AMD EPYC).", "r²SCAN DFPT electron–phonon coupling with its ground state, Boltzmann resistivity and Eliashberg equations, stopped early after an imaginary phonon (3 atoms, 288 k-points, 36-point q-mesh): 64 s on 16 vCPUs (AMD EPYC).", "Together these used 20 vCPU-minutes."]}}